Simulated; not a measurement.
{"formula": "La4Rh3Ga", "space_group": "Pmm2", "property": "orbital make-up of the electronic states", "method": {"name": "r²SCAN, with Löwdin's projections of the states", "program": "our DFT code", "known_error": "In our tests on 61 crystals, our DFT code and VASP agreed within 0.05 eV on a centre and 1 point on a share nine times in ten, but another choice of orbitals often changes a share by 10 to 60% of itself, and typically moves a centre by 0.1 eV, or by 0.3 for an early metal's d and 0.7 for a metal's p."}, "notes": ["Our DFT code projects the states on free atoms' orbitals, made orthogonal by Löwdin's method, and our own script averages over energy, so counts and shares are approximate.", "A shell's centre is the mean energy of the middle 80% of its filled states, over all its element's atoms, and its marks are the means around their 10% and 90% points. Its count includes its share of the bonds, so a formally empty shell has one too.", "Energies are from the Fermi level, and states are counted down to −12 eV, or −17 for La 5d, Ga 4s and Ga 4p. A shell may have gaps between its marks, so its centre is a mean and needn't be a level. Weight in a distant band can pull a mark far out, and the centre too.", "Densities of states are of both spins, and are converged to about 5%, except beside narrow peaks and in dips. Those at the Fermi level are averaged over about 0.1 eV, so beside a steep edge they take in its tail.", "The rest of the states lies in shells that aren't named, such as most elements' outer s, or in no orbital, as between the atoms. Most metals' empty p shells aren't projected on, so their neighbours' counts and shares take in part of that weight.", "The d shell of La is wide enough to take in part of the neighbours' states, so its weight in the filled states and at the Fermi level can be too high.", "The f shell of La is empty in the free atom, so its count is mixed in from other states, and its weight in the filled states and at the Fermi level depends much on the projection."], "structure": {"cell": {"a": 4.035, "b": 4.487, "c": 10.932}, "sites": [["La", "1a", 0, 0, 0], ["La", "1b", 0, 0.5, 0.2962], ["La", "1c", 0.5, 0, 0.509], ["La", "1d", 0.5, 0.5, 0.7717], ["Rh", "1a", 0, 0, 0.7387], ["Rh", "1b", 0, 0.5, 0.5486], ["Rh", "1c", 0.5, 0, 0.2063], ["Ga", "1d", 0.5, 0.5, 0.0813]], "relaxed_in": "r²SCAN", "starting_structure": "a calculated one from the Alexandria database"}, "values": {"filled_shells": {"La 5d": {"electrons_per_atom": 2.1, "centre_eV": -2.06, "lower_mark_eV": -4.0, "upper_mark_eV": -0.4}, "La 4f": {"electrons_per_atom": 0.2, "centre_eV": -1.72, "lower_mark_eV": -3.0, "upper_mark_eV": -0.3}, "Rh 4d": {"electrons_per_atom": 8.4, "centre_eV": -2.27, "lower_mark_eV": -3.1, "upper_mark_eV": -1.3}, "Ga 4s": {"electrons_per_atom": 1.2, "centre_eV": -6.35, "lower_mark_eV": -6.9, "upper_mark_eV": -3.5}, "Ga 4p": {"electrons_per_atom": 2.0, "centre_eV": -1.88, "lower_mark_eV": -4.2, "upper_mark_eV": -0.3}}, "states_at_the_fermi_level_per_eV_per_atom": 0.58, "mean_states_per_eV_per_atom_in_ranges_from_the_fermi_level": {"−1.5 to 0 eV": 0.74, "−0.3 to 0 eV": 0.6, "0 to 0.3 eV": 0.65, "0 to 1.5 eV": 0.88}, "shares_at_the_fermi_level_percent": {"La 5d": 51, "Rh 4d": 14, "Ga 4p": 13, "La 4f": 5, "the rest": 16}, "states_at_the_fermi_level_per_eV_per_atom_of_its_element": {"La 5d": 0.59, "La 4f": 0.063, "Rh 4d": 0.21, "Ga 4s": 0.023, "Ga 4p": 0.62}}, "ground_state": {"method": "r²SCAN", "program": "our DFT code", "energy_above_hull_meV_per_atom": 47, "magnetic_order": "none"}, "notes_on_the_results": {"notes": ["Within 1.5 eV of the Fermi level the density of states, per eV and atom and averaged over about 0.1 eV, is highest (1.55) at the lower end of that range. Within 1.5 eV of the Fermi level it is lowest (0.51) at −0.75 eV."]}, "run_times": {"this_property": ["Our DFT code, r²SCAN single point with density of states (8 atoms, 288 k-points, 1,440-point k-mesh for the density of states): 60 s on 16 vCPUs (AMD EPYC)."]}}